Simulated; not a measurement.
{"material": "amorphous SiO₂/largely crystalline HfO₂ with an oxide layer of 75% C and 25% La", "family": "dipole layers between amorphous silica and largely crystalline hafnia", "design": {"dopant": "La", "codopant": "C", "share": 75}, "added_cations_1e14_per_cm2": {"C": 5.44, "La": 1.81}, "method": "Learned potentials made this structure. NEP89 quenched the two films, and PET-MAD relaxed them, and then, with every mass set to 25 u, melted the middle of the stack at 5000 K, held it at 3200 K for 4.5 ps, cooled it to 1400 K in 9 ps and then to 100 K, and relaxed it. r²SCAN at 500 eV (PAW, Γ point, dipole correction) then relaxed it for up to 12 steps, towards 0.12 eV/Å. Atoms tagged 0 stayed where the potentials put them, and those tagged 2 moved as one body. The undoped stacks' and crystalline oxides' values were calculated beforehand in the DFT code, with the same PAW files. A threshold shift is the vacuum step of a blank, which is the same stack with a layer of HfO₂, less this stack's. In trials with C alone, no chain of bonds joined the silica to the hafnia in 12 of 16 cells. The shift of such a cell is that of two separate faces with the oxide between them, and not of a bonded gate stack. About half of the carbon was free CO₂.", "check_against_measurements": "This method missed its check: for six elements, differences between mean shifts were 0.32 V off, where 0.25 was allowed and predicting no change gives 0.44. That supports a large change's direction, and not its size. The other quantities are unchecked.", "limits": "There is no silicon channel, gate metal or fixed charge, and the layer was put at the interface by hand. The potentials have no explicit long-range electrostatics. PET-MAD's energies favour large dipoles more than r²SCAN's do, so it probably exaggerates differences between layers. The slab's free faces can set its gap. The melt's height is fixed by an assumed volume for each oxide, which the added thickness mostly repeats.", "note": "This is one small glass. Its step scatters from glass to glass by 0.6 to 1.2 V, depending on the layer, so only the mean of many is a prediction. A state's shares are as the DFT code divides it among the atoms, and another division would give other shares.", "zero_of_the_shifts": "The blank only adds HfO₂ to HfO₂, which should shift nothing, yet its vacuum step lies 0.26 ± 0.05 V from that of the stack with no layer, for an unknown cause. So the zero of these shifts is unsure by about that much, and those from the blank were mostly more negative than the measured ones.", "left_out_of_the_mean_because": "the gap was under 0.2 eV", "r2SCAN": {"vacuum_step_hafnia_less_silica_eV": 3.659, "slab_gap_eV": 0.065, "highest_filled_state_shares": {"O": 0.96, "Si": 0.0, "Hf": 0.04, "C": 0.0, "La": 0.0}, "lowest_empty_state_shares": {"O": 0.61, "Si": 0.39, "Hf": 0.0, "C": 0.0, "La": 0.0}, "threshold_shift_V": -4.543, "largest_force_left_eV_per_angstrom": 1.788, "dopants": {"C": {"effective_coordination_number": 2.37, "oxygen_bond_angstrom": 1.216, "share_of_its_oxygens_on_Si": 0.07, "share_of_its_oxygens_on_Hf": 0.4}, "La": {"effective_coordination_number": 6.34, "oxygen_bond_angstrom": 2.446, "share_of_its_oxygens_on_Si": 0.0, "share_of_its_oxygens_on_Hf": 0.83}}, "Si_O_Si_bridges": 47, "oxygens_on_one_Si": 1, "O_O_bonds": 0}, "structure_from_the_learned_potentials": {"cell_angstrom": [10.5, 10.5, 30.0], "elements": "O Si O O O O Si O O O Si O O Si O O Si Si Si O O Si O O O Si Si O Si O O O Si O O Si Si O O Si O Si O Si O O O O Si Si O O Si O O Si O O Si O O O O O O O Si O O O Si O O O Hf O O O O O Hf O O Hf O O Hf O O O Hf O O O Hf O O O Hf O Hf O O O O O O O O O O O Hf O O Hf Hf Hf O O Hf O O Hf Hf Hf Hf Hf Hf Hf O O O Hf Hf Hf O O O O O O Hf O O O O C O O O C C O O O O C La O La C O O O C O", "tags": "01001000101100110111010010110011010010011000100000010010000101110110111111221222111211221221211221211122211212222211212222212122211111112111121211111111111111111111111", "positions_angstrom": [[7.891, 5.193, 6.329], [9.112, 1.854, 10.805], [6.822, 0.282, 8.058], [1.609, 0.13, 8.009], [1.757, 2.077, 10.206], [0.536, 1.276, 5.887], [8.693, 3.921, 6.993], [8.406, 7.182, 8.03], [2.052, 9.771, 10.401], [0.491, 7.145, 7.922], [8.885, 4.899, 10.083], [7.953, 1.718, 9.754], [2.058, 3.404, 5.379], [9.74, 7.282, 8.969], [10.021, 6.06, 10.0], [6.95, 8.635, 9.832], [4.563, 2.6, 8.267], [4.354, 7.484, 11.588], [3.339, 5.053, 11.102], [7.7, 5.971, 10.628], [5.439, 8.671, 7.762], [0.444, 9.756, 10.536], [3.94, 5.146, 5.24], [1.858, 6.798, 5.649], [2.27, 5.593, 9.951], [4.308, 0.776, 5.939], [7.257, 7.558, 11.036], [0.037, 9.676, 12.087], [6.03, 9.64, 8.912], [7.02, 7.79, 5.856], [3.875, 8.927, 12.132], [3.527, 0.965, 11.781], [7.302, 1.797, 8.325], [10.045, 8.724, 9.684], [4.41, 7.724, 5.494], [0.564, 7.515, 6.326], [8.973, 9.784, 12.611], [9.622, 7.086, 5.698], [4.414, 2.258, 5.19], [3.141, 2.296, 10.987], [8.729, 0.86, 12.025], [1.221, 1.483, 8.811], [6.127, 2.892, 8.365], [3.434, 6.524, 5.976], [5.917, 7.306, 11.888], [3.928, 3.719, 7.313], [5.436, 10.142, 5.581], [4.317, 1.161, 7.53], [8.194, 6.815, 6.45], [3.628, 3.622, 5.724], [8.135, 2.38, 7.041], [3.563, 6.211, 12.222], [0.884, 2.815, 6.308], [3.536, 6.479, 7.586], [10.34, 0.848, 9.842], [1.424, 10.497, 6.387], [8.848, 4.271, 8.554], [2.868, 0.084, 5.651], [5.616, 8.594, 6.145], [9.313, 3.494, 10.96], [0.703, 9.109, 6.068], [8.273, 8.456, 11.953], [3.09, 3.652, 11.856], [4.803, 10.176, 9.891], [10.112, 3.799, 6.22], [4.142, 2.515, 9.78], [3.586, 6.249, 9.154], [1.507, 2.741, 7.824], [4.579, 5.171, 9.971], [7.418, 8.78, 15.806], [3.591, 10.039, 10.992], [3.979, 7.613, 9.978], [6.666, 3.407, 20.849], [1.518, 1.008, 18.949], [10.153, 0.675, 23.281], [8.406, 10.059, 22.994], [10.135, 0.991, 21.137], [6.654, 9.737, 24.805], [8.404, 7.335, 22.802], [8.401, 2.085, 22.794], [6.683, 10.333, 19.37], [8.28, 1.138, 19.099], [4.78, 3.987, 19.221], [4.902, 8.589, 24.383], [9.995, 6.161, 21.153], [1.516, 8.747, 18.598], [1.402, 8.591, 24.386], [1.402, 4.812, 22.996], [9.647, 1.44, 16.775], [4.902, 10.06, 22.991], [8.402, 3.336, 24.38], [8.326, 6.328, 19.138], [8.403, 4.81, 22.994], [1.338, 6.153, 19.238], [8.136, 2.363, 17.338], [3.154, 2.044, 24.75], [3.157, 7.295, 24.759], [6.124, 2.622, 16.561], [6.653, 5.924, 23.285], [3.401, 8.713, 20.404], [1.374, 2.088, 20.617], [6.422, 3.277, 11.689], [4.9, 4.812, 22.995], [6.649, 7.296, 24.753], [6.652, 2.044, 24.748], [3.295, 6.194, 21.033], [6.166, 3.27, 13.995], [4.899, 7.336, 22.799], [0.913, 2.696, 13.898], [4.9, 2.086, 22.794], [10.149, 2.043, 24.753], [1.402, 10.061, 22.993], [3.152, 0.675, 23.279], [1.399, 7.338, 22.804], [5.068, 1.054, 19.248], [8.453, 2.295, 20.76], [8.404, 8.588, 24.385], [6.631, 4.923, 19.486], [3.151, 9.737, 24.806], [1.399, 2.088, 22.796], [4.901, 3.336, 24.38], [10.154, 9.735, 24.809], [10.15, 7.293, 24.762], [1.518, 7.82, 20.359], [10.152, 5.926, 23.288], [2.951, 4.793, 19.601], [1.401, 3.338, 24.382], [6.654, 0.673, 23.278], [3.151, 5.926, 23.287], [10.155, 4.917, 19.59], [10.191, 8.699, 20.546], [5.495, 6.607, 18.963], [6.728, 0.904, 21.187], [7.003, 7.6, 17.681], [8.513, 7.672, 20.683], [4.815, 2.344, 20.726], [6.652, 4.484, 24.808], [6.637, 6.113, 21.178], [6.671, 8.758, 20.802], [3.028, 3.455, 21.008], [6.782, 0.669, 17.19], [10.152, 4.484, 24.81], [5.01, 7.583, 20.686], [3.15, 4.484, 24.81], [2.341, 10.466, 14.188], [3.143, 9.008, 15.801], [8.411, 6.447, 16.325], [6.296, 3.275, 12.849], [2.086, 3.923, 15.482], [8.439, 3.719, 18.973], [6.8, 5.338, 17.27], [5.751, 1.404, 16.734], [2.756, 9.74, 14.981], [9.628, 9.125, 16.005], [8.16, 8.842, 18.734], [8.498, 4.208, 16.284], [3.145, 1.001, 21.172], [8.552, 9.174, 15.416], [3.358, 10.157, 18.407], [5.586, 8.987, 18.241], [10.204, 10.192, 18.3], [1.494, 3.305, 14.701], [1.3, 3.692, 19.142], [8.567, 9.814, 14.153], [4.62, 0.939, 16.534], [7.944, 5.305, 16.591], [10.108, 3.504, 20.967]]}, "structure_after_r2SCAN": {"cell_angstrom": [10.5, 10.5, 30.0], "elements": "O Si O O O O Si O O O Si O O Si O O Si Si Si O O Si O O O Si Si O Si O O O Si O O Si Si O O Si O Si O Si O O O O Si Si O O Si O O Si O O Si O O O O O O O Si O O O Si O O O Hf O O O O O Hf O O Hf O O Hf O O O Hf O O O Hf O O O Hf O Hf O O O O O O O O O O O Hf O O Hf Hf Hf O O Hf O O Hf Hf Hf Hf Hf Hf Hf O O O Hf Hf Hf O O O O O O Hf O O O O C O O O C C O O O O C La O La C O O O C O", "tags": "01001000101100110111010010110011010010011000100000010010000101110110111111221222111211221221211221211122211212222211212222212122211111112111121211111111111111111111111", "positions_angstrom": [[7.891, 5.193, 6.329], [9.11, 1.884, 10.82], [6.822, 0.282, 8.058], [1.609, 0.13, 8.009], [1.77, 2.083, 10.194], [0.536, 1.276, 5.887], [8.693, 3.921, 6.993], [8.406, 7.182, 8.03], [2.086, 9.784, 10.337], [0.491, 7.145, 7.922], [8.873, 4.911, 10.088], [7.969, 1.736, 9.743], [2.058, 3.404, 5.379], [9.74, 7.282, 8.969], [10.019, 6.065, 9.994], [6.957, 8.638, 9.809], [4.563, 2.6, 8.267], [4.37, 7.503, 11.604], [3.342, 5.063, 11.115], [7.695, 5.994, 10.602], [5.439, 8.671, 7.762], [0.476, 9.762, 10.469], [3.94, 5.146, 5.24], [1.858, 6.798, 5.649], [2.273, 5.631, 9.967], [4.308, 0.776, 5.939], [7.272, 7.582, 11.038], [0.098, 9.648, 12.002], [6.03, 9.64, 8.912], [7.02, 7.79, 5.856], [3.862, 8.939, 12.115], [3.568, 0.975, 11.751], [7.302, 1.797, 8.325], [10.059, 8.749, 9.608], [4.41, 7.724, 5.494], [0.564, 7.515, 6.326], [9.058, 9.78, 12.567], [9.622, 7.086, 5.698], [4.414, 2.258, 5.19], [3.148, 2.301, 10.989], [8.78, 0.842, 11.978], [1.221, 1.483, 8.811], [6.127, 2.892, 8.365], [3.434, 6.524, 5.976], [5.935, 7.341, 11.883], [3.928, 3.719, 7.313], [5.436, 10.142, 5.581], [4.317, 1.161, 7.53], [8.194, 6.815, 6.45], [3.628, 3.622, 5.724], [8.135, 2.38, 7.041], [3.6, 6.216, 12.221], [0.884, 2.815, 6.308], [3.536, 6.479, 7.586], [10.359, 0.857, 9.788], [1.424, 10.497, 6.387], [8.848, 4.271, 8.554], [2.868, 0.084, 5.651], [5.616, 8.594, 6.145], [9.281, 3.522, 10.944], [0.703, 9.109, 6.068], [8.326, 8.466, 11.894], [3.089, 3.66, 11.842], [4.812, 10.179, 9.872], [10.112, 3.799, 6.22], [4.142, 2.521, 9.77], [3.592, 6.254, 9.164], [1.507, 2.741, 7.824], [4.565, 5.149, 9.949], [7.954, 8.154, 15.454], [3.601, 10.051, 10.982], [4.02, 7.607, 9.974], [7.807, 2.922, 20.366], [2.561, 0.556, 18.438], [11.286, 0.208, 22.748], [9.538, 9.592, 22.461], [11.255, 0.517, 20.582], [7.786, 9.27, 24.273], [9.537, 6.868, 22.269], [9.534, 1.619, 22.262], [7.768, 9.846, 18.914], [9.381, 0.64, 18.557], [5.914, 3.452, 18.703], [6.035, 8.123, 23.85], [11.146, 5.696, 20.581], [2.599, 8.26, 18.16], [2.535, 8.124, 23.854], [2.535, 4.346, 22.464], [10.716, 1.023, 16.201], [6.035, 9.593, 22.458], [9.535, 2.87, 23.848], [9.37, 5.839, 18.57], [9.536, 4.344, 22.461], [2.472, 5.666, 18.699], [9.166, 1.814, 16.773], [4.287, 1.577, 24.217], [4.29, 6.828, 24.226], [7.409, 1.757, 15.414], [7.786, 5.457, 22.752], [4.43, 8.234, 20.016], [2.491, 1.651, 20.103], [6.431, 3.312, 12.18], [6.033, 4.345, 22.462], [7.782, 6.829, 24.221], [7.785, 1.578, 24.215], [4.416, 5.723, 20.511], [6.089, 4.052, 14.326], [6.032, 6.87, 22.266], [0.386, 2.694, 13.188], [6.033, 1.619, 22.261], [11.282, 1.576, 24.22], [2.535, 9.594, 22.461], [4.285, 0.208, 22.746], [2.532, 6.872, 22.271], [6.194, 0.606, 18.717], [9.593, 1.806, 20.226], [9.537, 8.122, 23.852], [7.758, 4.39, 19.023], [4.284, 9.27, 24.274], [2.532, 1.621, 22.264], [6.034, 2.87, 23.847], [11.287, 9.269, 24.277], [11.283, 6.827, 24.23], [2.586, 7.284, 19.916], [11.285, 5.46, 22.755], [4.108, 4.334, 19.088], [2.534, 2.872, 23.85], [7.787, 0.206, 22.746], [4.284, 5.46, 22.754], [11.296, 4.421, 19.04], [11.253, 8.22, 20.031], [6.519, 6.02, 18.464], [7.856, 0.434, 20.658], [7.984, 6.996, 17.295], [9.579, 7.175, 20.18], [5.931, 1.877, 20.21], [7.785, 4.018, 24.275], [7.784, 5.658, 20.639], [7.801, 8.282, 20.374], [4.154, 3.002, 20.495], [7.823, 0.115, 16.764], [11.285, 4.017, 24.277], [6.099, 7.164, 20.146], [4.283, 4.018, 24.277], [1.969, 10.929, 13.858], [2.709, 9.653, 15.663], [9.235, 5.908, 15.718], [6.272, 3.674, 13.271], [1.791, 3.636, 14.768], [9.558, 3.22, 18.417], [7.794, 4.678, 16.785], [6.891, 0.704, 16.005], [2.289, 10.323, 14.802], [10.15, 8.704, 15.491], [9.169, 8.331, 18.21], [9.451, 3.679, 15.657], [4.265, 0.533, 20.584], [9.001, 8.77, 15.116], [4.411, 9.722, 18.061], [6.546, 8.408, 18.046], [11.291, 9.674, 17.929], [1.058, 3.162, 14.016], [2.451, 3.224, 18.608], [8.746, 9.804, 14.098], [5.725, 0.288, 15.929], [8.856, 4.737, 16.023], [11.238, 3.038, 20.426]]}, "run_times": ["melt and quench of 2 cells with the learned potential PET-MAD, 64 runs (167 atoms): 2,798 to 6,594 s each on 4 vCPUs (AMD EPYC, Intel Xeon).", "r²SCAN relaxation, 121 runs (167 atoms): 194 to 1,022 s each on 16 vCPUs (AMD EPYC, Intel Xeon).", "HSE06 single point, 4 runs (167 atoms): 457 to 934 s each on 16 vCPUs (AMD EPYC, Intel Xeon)."]}